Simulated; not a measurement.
{"formula": "SrAg5Al7", "space_group": "Imm2", "property": "electric field gradients and quadrupole couplings", "method": {"name": "r²SCAN", "program": "dft", "known_error": "In our tests on 74 crystals, 83 quadrupole couplings of various elements lay typically 10% from the measured ones, and within 25% four times in five, though small ones can be far off."}, "notes": ["The gradients are for atoms at rest. Vzz is the tensor's principal value of largest size. A coupling is the size of eQVzz/h, for the isotope's tabulated quadrupole moment Q (Stone, IAEA, INDC(NDS)-0833, 2021). A site's number counts its element's sites in the structure's order."], "caution": "Some of these results are doubtful; see the notes after them.", "structure": {"cell": {"a": 5.511, "b": 9.302, "c": 9.183}, "sites": [["Sr", "2a", 0, 0, 0], ["Ag", "2b", 0, 0.5, 0.2895], ["Ag", "8e", 0.2485, 0.2575, 0.7479], ["Al", "2a", 0, 0, 0.3572], ["Al", "2a", 0, 0, 0.6448], ["Al", "2b", 0, 0.5, 0.7354], ["Al", "4d", 0, 0.2742, 0.4965], ["Al", "4d", 0, 0.3564, 0.0083]], "relaxed_in": "r²SCAN", "starting_structure": "a calculated one from the Alexandria database"}, "values": {"sites": {"Sr": {"Vzz_1e21_V_per_m2": -0.84, "asymmetry": 0.1, "isotope": "87Sr", "quadrupole_coupling_size_MHz": 6.16, "highest_NQR_line_MHz": 1.03}, "Ag1": {"Vzz_1e21_V_per_m2": -4.55, "asymmetry": 0.65}, "Ag2": {"Vzz_1e21_V_per_m2": -1.88, "asymmetry": 0.84}, "Al1": {"Vzz_1e21_V_per_m2": 2.11, "asymmetry": 0.76, "Vzz_axis": "along a", "isotope": "27Al", "quadrupole_coupling_size_MHz": 7.49, "highest_NQR_line_MHz": 2.06}, "Al2": {"Vzz_1e21_V_per_m2": -2.27, "asymmetry": 0.77, "Vzz_axis": "along c (towards a neighbouring Al)", "isotope": "27Al", "quadrupole_coupling_size_MHz": 8.06, "highest_NQR_line_MHz": 2.21}, "Al3": {"Vzz_1e21_V_per_m2": 1.62, "asymmetry": 0.06, "Vzz_axis": "along c", "isotope": "27Al", "quadrupole_coupling_size_MHz": 5.73, "highest_NQR_line_MHz": 1.72}, "Al4": {"Vzz_1e21_V_per_m2": 1.33, "asymmetry": 0.51, "Vzz_axis": "at 75° to its shortest bond (to Ag)", "isotope": "27Al", "quadrupole_coupling_size_MHz": 4.71, "highest_NQR_line_MHz": 1.35}, "Al5": {"Vzz_1e21_V_per_m2": 1.89, "asymmetry": 0.99, "isotope": "27Al", "quadrupole_coupling_size_MHz": 6.71, "highest_NQR_line_MHz": 1.78}}}, "ground_state": {"method": "r²SCAN", "program": "dft", "energy_above_hull_meV_per_atom": 11, "magnetic_order": "none"}, "notes_on_the_results": {"notes": ["By Löwdin's projections, Al1's p orbital along the axis of Vzz holds 0.66 electrons, and the two across it 0.82 each on average; Al2's p orbital along the axis of Vzz holds 0.87 electrons, and the two across it 0.76 each on average; Al5's p orbital along the axis of Vzz holds 0.66 electrons, and the two across it 0.84 each on average. These counts move charge from anions to cations, so they compare only between sites with like neighbours, and to about 0.03 electron. In our tests an imbalance of under 0.2 electron followed the gradient poorly.", "At Sr, Ag1 and Ag2, a coarser mesh of k-points may change the gradient by up to a quarter, or by 0.04 × 10²¹ V/m² where it is small.", "Where the asymmetry is near 1, Vzz's sign and axis say little."]}, "run_times": {"this_property": ["r²SCAN single point with electric field gradients, 2 runs (13 atoms): 9 s (384 k-points) and 22 s (864 k-points) on 16 vCPUs (AMD EPYC).", "r²SCAN single point (13 atoms, 384 k-points): 18 s on 16 vCPUs (AMD EPYC).", "Together these used 13 vCPU-minutes."]}}